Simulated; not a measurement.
{"formula": "TiS", "space_group": "P6_3/mmc", "property": "lattice thermal conductivity", "of": {"temperature_K": 600}, "method": {"name": "the phonons' Boltzmann equation with three-phonon, four-phonon and isotope scattering but none by electrons, and wave-like tunnelling between branches, on forces from r²SCAN", "program": "The DFT code, phono3py 4.13 and FourPhonon 1.3, with our own scripts for the force constants", "known_error": "In our test on six metals, against the lattice's part in published calculations that have the electrons' scattering, three came within 15% and three were about 2 to 4 times too high, and four carbides and nitrides that we checked for their high values were 4 to 9 times too high."}, "notes": ["The conductivity is a mean over directions, for the perfect lattice as it is at 0 K, whether or not that survives to this temperature.", "The force constants were fitted to the forces in 84 randomly displaced supercells, without the long-range forces of Born charges, which need a gap.", "In r²SCAN the crystal has no gap, or one of under 0.1 eV. Heat that electrons carry, which is most of a good metal's, is left out, and so is their scattering of phonons. In our test, InAs, InSb and black phosphorus, whose calculated gaps are under 0.1 eV, came within 13% of their measured conductivities. Cu, TiC and θ-TaN came within 15% of the lattice's part in published calculations that have that scattering, but W was 4 times as high. Al was about 2 to 3.5 times as high as published even without it. TiN, HfN, TaC and NbC, which were checked for their high values, were 4 to 9 times as high as published lattice parts.", "The strongest bonds set the cubic forces' share, which says little of a loosely held atom.", "The carriers' medians are weighted by the heat that each mode carries, and that of the free path needn't be the product of the other two. These medians follow whichever modes still carry the heat, so more scattering can raise them.", "Branches are counted from the lowest at each wavevector.", "The phonons' mesh has 3,971 wavevectors, and a listed mode's share of the heat is that of all its equivalent wavevectors together. The modes nearest Γ also stand for the longer waves that the mesh misses, so their shares, and those of the lowest frequencies, depend on the mesh.", "Tunnelling between branches is in the conductivity, and is left out of the shares of the heat and of the medians.", "The grains' walls are taken to scatter every phonon. The values by axis within one grain have the bulk crystal's tunnelling.", "The heat capacity and the diffusivity too are the vibrations' alone.", "The supercells' electrons are smeared by 0.2 eV, which weakens any anomaly that comes from the Fermi surface.", "Wavevectors q are in the reciprocal axes of the conventional cell.", "The remaining notes are on the crystal's structure and ground state.", "A real form can lie above another if it is made at high pressure or temperature. DFT can also misrank two forms, as r²SCAN puts rutile above anatase, and hcp Co above bcc."], "structure": {"cell": {"a": 3.266, "c": 6.418}, "sites": [["Ti", "2a", 0, 0, 0], ["S", "2c", "1/3", "2/3", 0.25]], "relaxed_in": "r²SCAN", "starting_structure": "a measured one from the Crystallography Open Database"}, "values": {"conductivity_W_per_m_K": 12, "conductivity_by_axis_W_per_m_K": {"a": 9.9, "b": 9.9, "c": 15}, "isotopically_pure_conductivity_W_per_m_K": 12, "conductivity_in_100_nm_grains_W_per_m_K": 8.3, "conductivity_by_axis_within_one_100_nm_grain_W_per_m_K": {"a": 6.7, "b": 6.7, "c": 12}, "frequency_below_which_heat_is_carried_in_100_nm_grains_cm-1": {"50%": 136, "90%": 230}, "percent_of_heat_by_the_lowest_three_branches_in_100_nm_grains": 73, "lattice_thermal_diffusivity_mm2_per_s": 4.3, "isochoric_heat_capacity_MJ_per_m3_K": 2.7, "heat_carriers": {"median_free_path_nm": 17, "median_speed_km_per_s": 4.1, "median_lifetime_ps": 4.1, "percent_of_heat_capacity_that_carries_half_the_heat": 2.6}, "frequency_below_which_heat_is_carried_cm-1": {"50%": 115, "90%": 217}, "percent_of_heat_by_frequency_cm-1": {"0 to 25": 5, "25 to 50": 16, "50 to 75": 8, "75 to 100": 14, "100 to 125": 14, "125 to 150": 12, "150 to 175": 9, "175 to 200": 8, "200 to 225": 6, "225 to 250": 4, "over 250": 4}, "percent_of_heat_by_branch": {"1": 36, "2": 17, "3": 27, "4": 9, "5": 6, "6": 3, "7 to 12": 3}, "modes_that_carry_the_most_heat": [{"branch": 1, "at": "q = (1/19, 0, 0)", "equivalent_wavevectors": 6, "frequency_cm-1": 24, "speed_km_per_s": 3.8, "lifetime_ps": 200, "percent_of_heat": 5.2}, {"branch": 3, "at": "q = (0, 0, 1/11)", "equivalent_wavevectors": 2, "frequency_cm-1": 39, "speed_km_per_s": 8.2, "lifetime_ps": 160, "percent_of_heat": 5.0}, {"branch": 3, "at": "q = (1/19, 0, 0)", "equivalent_wavevectors": 6, "frequency_cm-1": 41, "speed_km_per_s": 6.6, "lifetime_ps": 54, "percent_of_heat": 4.2}, {"branch": 1, "at": "q = (1/19, 0, 1/11)", "equivalent_wavevectors": 12, "frequency_cm-1": 32, "speed_km_per_s": 4.1, "lifetime_ps": 66, "percent_of_heat": 3.2}, {"branch": 3, "at": "q = (1/19, 0, 1/11)", "equivalent_wavevectors": 12, "frequency_cm-1": 66, "speed_km_per_s": 8.4, "lifetime_ps": 5.7, "percent_of_heat": 1.2}, {"branch": 3, "at": "q = (1/19, 1/19, 0)", "equivalent_wavevectors": 6, "frequency_cm-1": 71, "speed_km_per_s": 6.3, "lifetime_ps": 21, "percent_of_heat": 1.1}, {"branch": 2, "at": "q = (1/19, 0, 1/11)", "equivalent_wavevectors": 12, "frequency_cm-1": 36, "speed_km_per_s": 5.1, "lifetime_ps": 13, "percent_of_heat": 0.9}, {"branch": 3, "at": "q = (1/19, 0, 2/11)", "equivalent_wavevectors": 12, "frequency_cm-1": 97, "speed_km_per_s": 8.3, "lifetime_ps": 5.8, "percent_of_heat": 0.9}], "heat_capacity_weighted_anharmonic_linewidth_percent_of_frequency": 1.4, "cubic_forces_at_classical_thermal_displacements_percent_of_harmonic": 22, "four_phonon_percent_of_heat_carrying_phonons_scattering": 10, "tunnelling_percent_of_conductivity": 2}, "ground_state": {"method": "r²SCAN", "program": "dft", "energy_above_hull_meV_per_atom": 65, "magnetic_order": "none"}, "notes_on_the_results": {"notes": ["The conductivity would be 12% higher without four-phonon scattering, and 2% higher in the relaxation-time approximation.", "Our own correction for the longest sound waves, which phono3py's mesh samples poorly, gives 8% of the conductivity.", "By the fitted force constants, the lowest optical mode at Γ is 242 cm⁻¹, moving the atoms mostly perpendicular to c, with 100% of its kinetic energy on Ti; and the lowest mode of the waves that double the cell, at M, is 72 cm⁻¹, moving the atoms mostly perpendicular to c, with 84% of its kinetic energy on Ti and 16% on S.", "A separate calculation of its harmonic spectrum, by frozen waves, found no imaginary mode at its own wavevectors.", "The remaining notes are on the crystal's structure and ground state.", "The crystal lies 65 meV per atom above another structure of this formula, one from the Materials Project in space group P-6m2."]}, "run_times": {"this_property": ["Drawing of randomly displaced supercells: 1 s on 4 vCPUs (AMD EPYC).", "r²SCAN single point, 78 runs: from 10 s (20 atoms, 60 k-points) to 48 s (32 atoms, 96 k-points) on 16 vCPUs, summing to 22 min.", "r²SCAN single point, 10 runs (16 atoms): from 22 s (4×4×4 k-mesh) to 27 s (80 k-points) on 4 vCPUs (AMD EPYC), summing to 4.1 min.", "phono3py and FourPhonon, phonon Boltzmann transport with three-phonon scattering and randomly sampled four-phonon processes, after a fit of force constants to given forces (4 atoms, 3,971 three-phonon q-points): 5.4 min on 16 vCPUs (AMD EPYC).", "Together these used 7.4 vCPU-hours."]}}